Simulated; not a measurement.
{"formula": "CaScGa3", "space_group": "Cmcm", "property": "electric field gradients and quadrupole couplings", "method": {"name": "r²SCAN", "program": "dft", "known_error": "In our tests on 74 crystals, 83 quadrupole couplings of various elements lay typically 10% from the measured ones, and within 25% four times in five, though small ones can be far off."}, "notes": ["The gradients are for atoms at rest. Vzz is the tensor's principal value of largest size. A coupling is the size of eQVzz/h, for the isotope's tabulated quadrupole moment Q (Stone, IAEA, INDC(NDS)-0833, 2021). A site's number counts its element's sites in the structure's order."], "caution": "Some of these results are doubtful; see the notes after them.", "values": {"sites": {"Ca": {"Vzz_1e21_V_per_m2": 0.68, "asymmetry": 0.75, "isotope": "43Ca", "quadrupole_coupling_size_MHz": 0.675, "highest_NQR_line_MHz": 0.136}, "Sc": {"Vzz_1e21_V_per_m2": -1.68, "asymmetry": 0.13, "isotope": "45Sc", "quadrupole_coupling_size_MHz": 8.94, "highest_NQR_line_MHz": 1.91}, "Ga1": {"Vzz_1e21_V_per_m2": -1.23, "asymmetry": 0.18, "Vzz_axis": "along b (towards a neighbouring Ga)", "isotope": "69Ga", "quadrupole_coupling_size_MHz": 5.08, "highest_NQR_line_MHz": 2.55}, "Ga2": {"Vzz_1e21_V_per_m2": 9.3, "asymmetry": 0.35, "Vzz_axis": "along a", "isotope": "69Ga", "quadrupole_coupling_size_MHz": 38.4, "highest_NQR_line_MHz": 19.6}, "Ga3": {"Vzz_1e21_V_per_m2": 2.03, "asymmetry": 0.49, "Vzz_axis": "along a", "isotope": "69Ga", "quadrupole_coupling_size_MHz": 8.37, "highest_NQR_line_MHz": 4.35}}}, "structure": {"cell": {"a": 4.013, "b": 25.284, "c": 4.167}, "sites": [["Ca", "4c", 0, 0.0771, 0.25], ["Sc", "4c", 0, 0.7933, 0.25], ["Ga", "4c", 0, 0.3755, 0.25], ["Ga", "4c", 0, 0.4749, 0.25], ["Ga", "4c", 0, 0.6821, 0.25]], "relaxed_in": "r²SCAN", "starting_structure": "a calculated one from the Alexandria database"}, "ground_state": {"method": "r²SCAN", "program": "dft", "energy_above_hull_meV_per_atom": 55, "magnetic_order": "none"}, "notes_on_the_results": {"notes": ["By Löwdin's projections, Ga1's p orbital along the axis of Vzz holds 0.80 electrons, and the two across it 0.84 each on average; Ga2's p orbital along the axis of Vzz holds 0.74 electrons, and the two across it 0.82 each on average; Ga3's p orbital along the axis of Vzz holds 0.91 electrons, and the two across it 0.87 each on average. These counts move charge from anions to cations, so they compare only between sites with like neighbours, and to about 0.03 electron. In our tests an imbalance of under 0.2 electron followed the gradient poorly.", "At Ca and Sc, a coarser mesh of k-points may change the gradient by up to a quarter, or by 0.04 × 10²¹ V/m² where it is small."]}, "run_times": {"this_property": ["r²SCAN single point with electric field gradients, 2 runs (10 atoms): 20 s (960 k-points) and 25 s (1,920 k-points) on 16 vCPUs (AMD EPYC).", "r²SCAN single point (10 atoms, 480 k-points): 54 s on 4 vCPUs (AMD EPYC).", "Together these used 16 vCPU-minutes."]}}